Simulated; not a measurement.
{"formula": "C5H6N10O", "space_group": "P-1", "property": "electric field gradients and quadrupole couplings", "method": {"name": "r²SCAN+rVV10", "program": "dft", "known_error": "In our tests on 74 crystals, 83 quadrupole couplings of various elements lay typically 10% from the measured ones, and within 25% four times in five, though small ones can be far off."}, "notes": ["The gradients are for atoms at rest. Vzz is the tensor's principal value of largest size. A coupling is the size of eQVzz/h, for the isotope's tabulated quadrupole moment Q (Stone, IAEA, INDC(NDS)-0833, 2021). A site's number counts its element's sites in the structure's order.", "Our tests had no ²H, and no ¹⁴N in a molecule. Where water or a CH₃, NH₃ or NH₄ group turns, a measured coupling is an average, and can be far smaller.", "The remaining notes are on the crystal's structure and ground state.", "In a crystal of molecules, the gap in r²SCAN+rVV10 was typically 35 to 45% narrower than by G₀W₀ in our tests."], "caution": "Some of these results are doubtful; see the notes after them.", "structure": {"cell": {"a": 6.743, "b": 8.048, "c": 8.45, "alpha": 109.57, "beta": 109.63, "gamma": 92.27}, "sites": [["C", "2i", 0.039, 0.4064, 0.2077], ["C", "2i", 0.0378, 0.8311, 0.3541], ["C", "2i", 0.067, 0.7665, 0.498], ["C", "2i", 0.1616, 0.1583, 0.7723], ["C", "2i", 0.2203, 0.6859, 0.7277], ["H", "2i", 0.2335, 0.4906, 0.1107], ["H", "2i", 0.3385, 0.3687, 0.2411], ["H", "2i", 0.369, 0.2875, 0.7166], ["H", "2i", 0.4772, 0.2411, 0.9059], ["H", "2i", 0.4563, 0.7095, 0.4804], ["H", "2i", 0.4898, 0.087, 0.3616], ["O", "2i", 0.1018, 0.9405, 0.1763], ["N", "2i", 0.0051, 0.666, 0.6794], ["N", "2i", 0.0951, 0.2857, 0.465], ["N", "2i", 0.1192, 0.0897, 0.8808], ["N", "2i", 0.1443, 0.573, 0.9002], ["N", "2i", 0.1948, 0.8921, 0.319], ["N", "2i", 0.2403, 0.4588, 0.2201], ["N", "2i", 0.2628, 0.7519, 0.6114], ["N", "2i", 0.3141, 0.6314, 0.8589], ["N", "2i", 0.3612, 0.2008, 0.7785], ["N", "2i", 0.4667, 0.7801, 0.6089]], "relaxed_in": "r²SCAN+rVV10", "starting_structure": "a measured one from the Crystallography Open Database"}, "values": {"sites": {"C1": {"Vzz_1e21_V_per_m2": 1.78, "asymmetry": 0.99}, "C2": {"Vzz_1e21_V_per_m2": 0.74, "asymmetry": 0.62}, "C3": {"Vzz_1e21_V_per_m2": -1.78, "asymmetry": 0.32}, "C4": {"Vzz_1e21_V_per_m2": 1.89, "asymmetry": 0.05}, "C5": {"Vzz_1e21_V_per_m2": 1.26, "asymmetry": 0.78}, "H1": {"Vzz_1e21_V_per_m2": 2.97, "asymmetry": 0.16, "isotope": "2H", "quadrupole_coupling_size_MHz": 0.205, "highest_NQR_line_MHz": 0.162}, "H2": {"Vzz_1e21_V_per_m2": 3.26, "asymmetry": 0.16, "isotope": "2H", "quadrupole_coupling_size_MHz": 0.225, "highest_NQR_line_MHz": 0.178}, "H3": {"Vzz_1e21_V_per_m2": 3.61, "asymmetry": 0.16, "isotope": "2H", "quadrupole_coupling_size_MHz": 0.25, "highest_NQR_line_MHz": 0.197}, "H4": {"Vzz_1e21_V_per_m2": 2.93, "asymmetry": 0.19, "isotope": "2H", "quadrupole_coupling_size_MHz": 0.202, "highest_NQR_line_MHz": 0.162}, "H5": {"Vzz_1e21_V_per_m2": 3.36, "asymmetry": 0.17, "isotope": "2H", "quadrupole_coupling_size_MHz": 0.232, "highest_NQR_line_MHz": 0.184}, "H6": {"Vzz_1e21_V_per_m2": 3.31, "asymmetry": 0.17, "isotope": "2H", "quadrupole_coupling_size_MHz": 0.229, "highest_NQR_line_MHz": 0.182}, "O": {"Vzz_1e21_V_per_m2": 20.1, "asymmetry": 0.47, "isotope": "17O", "quadrupole_coupling_size_MHz": 12.5, "highest_NQR_line_MHz": 3.6}, "N1": {"Vzz_1e21_V_per_m2": -7.27, "asymmetry": 0.71, "Vzz_axis": "at 90° to its shortest bond (to C)", "isotope": "14N", "quadrupole_coupling_size_MHz": 3.6, "highest_NQR_line_MHz": 3.33}, "N2": {"Vzz_1e21_V_per_m2": 9.15, "asymmetry": 0.63, "Vzz_axis": "at 55° to its shortest bond (to C)", "isotope": "14N", "quadrupole_coupling_size_MHz": 4.52, "highest_NQR_line_MHz": 4.11}, "N3": {"Vzz_1e21_V_per_m2": 11.1, "asymmetry": 0.61, "Vzz_axis": "at 62° to its shortest bond (to C)", "isotope": "14N", "quadrupole_coupling_size_MHz": 5.49, "highest_NQR_line_MHz": 4.95}, "N4": {"Vzz_1e21_V_per_m2": 8.28, "asymmetry": 0.7, "Vzz_axis": "at 48° to its shortest bond (to C)", "isotope": "14N", "quadrupole_coupling_size_MHz": 4.09, "highest_NQR_line_MHz": 3.78}, "N5": {"Vzz_1e21_V_per_m2": -10.4, "asymmetry": 0.75, "Vzz_axis": "at 30° to its shortest bond (to C)", "isotope": "14N", "quadrupole_coupling_size_MHz": 5.14, "highest_NQR_line_MHz": 4.81}, "N6": {"Vzz_1e21_V_per_m2": -7.94, "asymmetry": 0.51, "Vzz_axis": "at 73° to the line to its nearest atom, an H", "isotope": "14N", "quadrupole_coupling_size_MHz": 3.92, "highest_NQR_line_MHz": 3.44}, "N7": {"Vzz_1e21_V_per_m2": -9.98, "asymmetry": 0.31, "Vzz_axis": "at 88° to its shortest bond (to C)", "isotope": "14N", "quadrupole_coupling_size_MHz": 4.93, "highest_NQR_line_MHz": 4.08}, "N8": {"Vzz_1e21_V_per_m2": 8.4, "asymmetry": 0.5, "Vzz_axis": "at 53° to its shortest bond (to C)", "isotope": "14N", "quadrupole_coupling_size_MHz": 4.15, "highest_NQR_line_MHz": 3.63}, "N9": {"Vzz_1e21_V_per_m2": -7.86, "asymmetry": 0.49, "Vzz_axis": "at 75° to the line to its nearest atom, an H", "isotope": "14N", "quadrupole_coupling_size_MHz": 3.89, "highest_NQR_line_MHz": 3.39}, "N10": {"Vzz_1e21_V_per_m2": -12.4, "asymmetry": 0.92, "Vzz_axis": "at 64° to the line to its nearest atom, an H", "isotope": "14N", "quadrupole_coupling_size_MHz": 6.11, "highest_NQR_line_MHz": 5.99}}}, "ground_state": {"method": "r²SCAN+rVV10", "program": "dft", "energy_above_hull_meV_per_atom": 375, "magnetic_order": "none"}, "notes_on_the_results": {"notes": ["By Löwdin's projections, N10's p orbital along the axis of Vzz holds 1.77 electrons, and the two across it 1.16 each on average; N3's p orbital along the axis of Vzz holds 0.86 electrons, and the two across it 1.39 each on average; N5's p orbital along the axis of Vzz holds 1.51 electrons, and the two across it 1.04 each on average. These counts move charge from anions to cations, so they compare only between sites with like neighbours, and to about 0.03 electron. In our tests such counts followed large changes of a gradient, but not always those of about 10%.", "Where the asymmetry is near 1, Vzz's sign and axis say little."]}, "run_times": {"this_property": ["r²SCAN+rVV10 single point with electric field gradients (44 atoms, 120 k-points): 32 s on 16 vCPUs (AMD EPYC).", "r²SCAN+rVV10 single point (44 atoms, 120 k-points): 35 s on 16 vCPUs (AMD EPYC).", "Together these used 18 vCPU-minutes."]}}